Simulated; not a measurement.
{"series": "A molecule breaks one of a surface atom's bonds (the etchant: HF; the proton's relay: none; the surface: Si(100)-(2×1), with one H on each dimer atom; the site: 1; the atom's end groups: F; the atom's bonds to the solid: 3; the kind of bond: one to the solid)", "what_changes": "the bond", "about": "These values are gathered from the members' own records, and the series may have further members that aren't given here. A pair of members is compared in the methods that have both. The methods disagree on it if two put it in opposite orders, each by more than any stated margin, and it's otherwise too close to tell if one is within that margin. Signs are counted likewise. A percentage is null where the mean size is within the margin. Agreement between methods doesn't show that they're right.", "quantities": [{"quantity": "the barrier from the lowest earlier minimum on the surface to the saddle, in eV", "methods_and_checks": ["Plane-wave PAW DFT on slabs in the DFT code, with no zero-point terms. A learned potential proposed the structures, r²SCAN+rVV10 converged them, and any other method is a single point on those. Where 17 saddles from the same search were set against experiments, mostly for small molecules on silicon and metals, r²SCAN+rVV10's energy from the gas was off by 0.38 eV on average (70% of their mean size), and too low in 16. Against seven measured activation energies of eliminations from silanes, halodisilanes and germanes in the gas, r²SCAN+rVV10 with zero-point terms was off by 0.18 eV on average (8%), and missed our mark on the changes between like reactions (0.28 eV off, or about 100% of their mean size). On those molecules ωB97M-V (7%) and CCSD(T) (5%) met our marks. The highest step of one atom's removal didn't predict the measured activation energies of eight whole etches of Si and SiO₂, and missed our mark. Three of those, all by halogens or their atoms, had a stage for which no path to a stable product was found, and the other five were off by 0.8 eV on average (about 80%). RPBE has no dispersion term, so can put a state that dispersion binds, as it does a large adsorbed molecule, far too high. The methods' agreement is therefore also counted without it. A value “on a cluster” is a hybrid's on the slab, corrected to the named method on a cluster that is cut from it, and so isn't independent of that hybrid's."], "members": [{"member": "to *Si (a back bond)", "note": "Its own record lists a doubt.", "r²SCAN+rVV10": 1.56, "CCSD(T) on a cluster": 1.91, "HSE06-D3(BJ)": 1.72, "rev-vdW-DF2": 1.51, "RPBE": 1.59, "ωB97M-V": 1.79}, {"member": "to *SiH (a dimer bond)", "note": "Its own record lists a doubt.", "r²SCAN+rVV10": 1.46, "CCSD(T) on a cluster": 1.74, "HSE06-D3(BJ)": 1.55, "rev-vdW-DF2": 1.4, "RPBE": 1.48, "ωB97M-V": 1.61}], "agreement": {"margin": 0.03, "all methods but CCSD(T) on a cluster and RPBE": {"on_each_member's_sign": {"agree": 2, "disagree": 0}, "on_each_pair's_order": {"agree": 1, "disagree": 0}}, "all methods": {"on_each_member's_sign": {"agree": 2, "disagree": 0}, "on_each_pair's_order": {"agree": 1, "disagree": 0}}, "HSE06-D3(BJ) against r²SCAN+rVV10": {"on_each_member's_sign": {"agree": 2, "disagree": 0}, "on_each_pair's_order": {"agree": 1, "disagree": 0}, "mean_difference": 0.125, "mean_absolute_difference_as_percent_of_the_mean_size": 8.3, "mean_absolute_difference_in_changes_between_members_as_percent_of_their_mean_size": 70.0}, "rev-vdW-DF2 against r²SCAN+rVV10": {"on_each_member's_sign": {"agree": 2, "disagree": 0}, "on_each_pair's_order": {"agree": 1, "disagree": 0}, "mean_difference": -0.055, "mean_absolute_difference_as_percent_of_the_mean_size": 3.6, "mean_absolute_difference_in_changes_between_members_as_percent_of_their_mean_size": 10.0}, "ωB97M-V against r²SCAN+rVV10": {"on_each_member's_sign": {"agree": 2, "disagree": 0}, "on_each_pair's_order": {"agree": 1, "disagree": 0}, "mean_difference": 0.19, "mean_absolute_difference_as_percent_of_the_mean_size": 12.6, "mean_absolute_difference_in_changes_between_members_as_percent_of_their_mean_size": 80.0}, "CCSD(T) on a cluster against r²SCAN+rVV10": {"on_each_member's_sign": {"agree": 2, "disagree": 0}, "on_each_pair's_order": {"agree": 1, "disagree": 0}, "mean_difference": 0.315, "mean_absolute_difference_as_percent_of_the_mean_size": 20.9, "mean_absolute_difference_in_changes_between_members_as_percent_of_their_mean_size": 70.0}, "RPBE against r²SCAN+rVV10": {"on_each_member's_sign": {"agree": 2, "disagree": 0}, "on_each_pair's_order": {"agree": 1, "disagree": 0}, "mean_difference": 0.025, "mean_absolute_difference_as_percent_of_the_mean_size": 1.7, "mean_absolute_difference_in_changes_between_members_as_percent_of_their_mean_size": 10.0}}}, {"quantity": "the largest rise on the whole way from the reactants to the products, any desorption included, in eV", "methods_and_checks": ["Plane-wave PAW DFT on slabs in the DFT code, with no zero-point terms. A learned potential proposed the structures, r²SCAN+rVV10 converged them, and any other method is a single point on those. Where 17 saddles from the same search were set against experiments, mostly for small molecules on silicon and metals, r²SCAN+rVV10's energy from the gas was off by 0.38 eV on average (70% of their mean size), and too low in 16. Against seven measured activation energies of eliminations from silanes, halodisilanes and germanes in the gas, r²SCAN+rVV10 with zero-point terms was off by 0.18 eV on average (8%), and missed our mark on the changes between like reactions (0.28 eV off, or about 100% of their mean size). On those molecules ωB97M-V (7%) and CCSD(T) (5%) met our marks. The highest step of one atom's removal didn't predict the measured activation energies of eight whole etches of Si and SiO₂, and missed our mark. Three of those, all by halogens or their atoms, had a stage for which no path to a stable product was found, and the other five were off by 0.8 eV on average (about 80%). RPBE has no dispersion term, so can put a state that dispersion binds, as it does a large adsorbed molecule, far too high. The methods' agreement is therefore also counted without it. A value “on a cluster” is a hybrid's on the slab, corrected to the named method on a cluster that is cut from it, and so isn't independent of that hybrid's."], "members": [{"member": "to *Si (a back bond)", "note": "Its own record lists a doubt.", "r²SCAN+rVV10": 1.56, "CCSD(T) on a cluster": 1.91, "HSE06-D3(BJ)": 1.72, "rev-vdW-DF2": 1.51, "RPBE": 1.59, "ωB97M-V": 1.79}, {"member": "to *SiH (a dimer bond)", "note": "Its own record lists a doubt.", "r²SCAN+rVV10": 1.46, "CCSD(T) on a cluster": 1.74, "HSE06-D3(BJ)": 1.55, "rev-vdW-DF2": 1.4, "RPBE": 1.48, "ωB97M-V": 1.61}], "agreement": {"margin": 0.03, "all methods but CCSD(T) on a cluster and RPBE": {"on_each_member's_sign": {"agree": 2, "disagree": 0}, "on_each_pair's_order": {"agree": 1, "disagree": 0}}, "all methods": {"on_each_member's_sign": {"agree": 2, "disagree": 0}, "on_each_pair's_order": {"agree": 1, "disagree": 0}}, "HSE06-D3(BJ) against r²SCAN+rVV10": {"on_each_member's_sign": {"agree": 2, "disagree": 0}, "on_each_pair's_order": {"agree": 1, "disagree": 0}, "mean_difference": 0.125, "mean_absolute_difference_as_percent_of_the_mean_size": 8.3, "mean_absolute_difference_in_changes_between_members_as_percent_of_their_mean_size": 70.0}, "rev-vdW-DF2 against r²SCAN+rVV10": {"on_each_member's_sign": {"agree": 2, "disagree": 0}, "on_each_pair's_order": {"agree": 1, "disagree": 0}, "mean_difference": -0.055, "mean_absolute_difference_as_percent_of_the_mean_size": 3.6, "mean_absolute_difference_in_changes_between_members_as_percent_of_their_mean_size": 10.0}, "ωB97M-V against r²SCAN+rVV10": {"on_each_member's_sign": {"agree": 2, "disagree": 0}, "on_each_pair's_order": {"agree": 1, "disagree": 0}, "mean_difference": 0.19, "mean_absolute_difference_as_percent_of_the_mean_size": 12.6, "mean_absolute_difference_in_changes_between_members_as_percent_of_their_mean_size": 80.0}, "CCSD(T) on a cluster against r²SCAN+rVV10": {"on_each_member's_sign": {"agree": 2, "disagree": 0}, "on_each_pair's_order": {"agree": 1, "disagree": 0}, "mean_difference": 0.315, "mean_absolute_difference_as_percent_of_the_mean_size": 20.9, "mean_absolute_difference_in_changes_between_members_as_percent_of_their_mean_size": 70.0}, "RPBE against r²SCAN+rVV10": {"on_each_member's_sign": {"agree": 2, "disagree": 0}, "on_each_pair's_order": {"agree": 1, "disagree": 0}, "mean_difference": 0.025, "mean_absolute_difference_as_percent_of_the_mean_size": 1.7, "mean_absolute_difference_in_changes_between_members_as_percent_of_their_mean_size": 10.0}}}, {"quantity": "the saddle's energy from the gas, in eV", "methods_and_checks": ["Plane-wave PAW DFT on slabs in the DFT code, with no zero-point terms. A learned potential proposed the structures, r²SCAN+rVV10 converged them, and any other method is a single point on those. Where 17 saddles from the same search were set against experiments, mostly for small molecules on silicon and metals, r²SCAN+rVV10's energy from the gas was off by 0.38 eV on average (70% of their mean size), and too low in 16. Against seven measured activation energies of eliminations from silanes, halodisilanes and germanes in the gas, r²SCAN+rVV10 with zero-point terms was off by 0.18 eV on average (8%), and missed our mark on the changes between like reactions (0.28 eV off, or about 100% of their mean size). On those molecules ωB97M-V (7%) and CCSD(T) (5%) met our marks. The highest step of one atom's removal didn't predict the measured activation energies of eight whole etches of Si and SiO₂, and missed our mark. Three of those, all by halogens or their atoms, had a stage for which no path to a stable product was found, and the other five were off by 0.8 eV on average (about 80%). RPBE has no dispersion term, so can put a state that dispersion binds, as it does a large adsorbed molecule, far too high. The methods' agreement is therefore also counted without it. A value “on a cluster” is a hybrid's on the slab, corrected to the named method on a cluster that is cut from it, and so isn't independent of that hybrid's."], "members": [{"member": "to *Si (a back bond)", "note": "Its own record lists a doubt.", "r²SCAN+rVV10": 1.17, "CCSD(T) on a cluster": 1.57, "HSE06-D3(BJ)": 1.39, "rev-vdW-DF2": 1.17, "RPBE": 1.53, "ωB97M-V": 1.41}, {"member": "to *SiH (a dimer bond)", "note": "Its own record lists a doubt.", "r²SCAN+rVV10": 1.08, "CCSD(T) on a cluster": 1.39, "HSE06-D3(BJ)": 1.22, "rev-vdW-DF2": 1.06, "RPBE": 1.42, "ωB97M-V": 1.23}], "agreement": {"margin": 0.03, "all methods but CCSD(T) on a cluster and RPBE": {"on_each_member's_sign": {"agree": 2, "disagree": 0}, "on_each_pair's_order": {"agree": 1, "disagree": 0}}, "all methods": {"on_each_member's_sign": {"agree": 2, "disagree": 0}, "on_each_pair's_order": {"agree": 1, "disagree": 0}}, "HSE06-D3(BJ) against r²SCAN+rVV10": {"on_each_member's_sign": {"agree": 2, "disagree": 0}, "on_each_pair's_order": {"agree": 1, "disagree": 0}, "mean_difference": 0.18, "mean_absolute_difference_as_percent_of_the_mean_size": 16.0, "mean_absolute_difference_in_changes_between_members_as_percent_of_their_mean_size": 88.9}, "rev-vdW-DF2 against r²SCAN+rVV10": {"on_each_member's_sign": {"agree": 2, "disagree": 0}, "on_each_pair's_order": {"agree": 1, "disagree": 0}, "mean_difference": -0.01, "mean_absolute_difference_as_percent_of_the_mean_size": 0.9, "mean_absolute_difference_in_changes_between_members_as_percent_of_their_mean_size": 22.2}, "ωB97M-V against r²SCAN+rVV10": {"on_each_member's_sign": {"agree": 2, "disagree": 0}, "on_each_pair's_order": {"agree": 1, "disagree": 0}, "mean_difference": 0.195, "mean_absolute_difference_as_percent_of_the_mean_size": 17.3, "mean_absolute_difference_in_changes_between_members_as_percent_of_their_mean_size": 100.0}, "CCSD(T) on a cluster against r²SCAN+rVV10": {"on_each_member's_sign": {"agree": 2, "disagree": 0}, "on_each_pair's_order": {"agree": 1, "disagree": 0}, "mean_difference": 0.355, "mean_absolute_difference_as_percent_of_the_mean_size": 31.6, "mean_absolute_difference_in_changes_between_members_as_percent_of_their_mean_size": 100.0}, "RPBE against r²SCAN+rVV10": {"on_each_member's_sign": {"agree": 2, "disagree": 0}, "on_each_pair's_order": {"agree": 1, "disagree": 0}, "mean_difference": 0.35, "mean_absolute_difference_as_percent_of_the_mean_size": 31.1, "mean_absolute_difference_in_changes_between_members_as_percent_of_their_mean_size": 22.2}}}, {"quantity": "the adsorption energy, in eV", "methods_and_checks": ["Plane-wave PAW DFT on slabs in the DFT code, with no zero-point terms. A learned potential proposed the structures, r²SCAN+rVV10 converged them, and any other method is a single point on those. Where 17 saddles from the same search were set against experiments, mostly for small molecules on silicon and metals, r²SCAN+rVV10's energy from the gas was off by 0.38 eV on average (70% of their mean size), and too low in 16. Against seven measured activation energies of eliminations from silanes, halodisilanes and germanes in the gas, r²SCAN+rVV10 with zero-point terms was off by 0.18 eV on average (8%), and missed our mark on the changes between like reactions (0.28 eV off, or about 100% of their mean size). On those molecules ωB97M-V (7%) and CCSD(T) (5%) met our marks. The highest step of one atom's removal didn't predict the measured activation energies of eight whole etches of Si and SiO₂, and missed our mark. Three of those, all by halogens or their atoms, had a stage for which no path to a stable product was found, and the other five were off by 0.8 eV on average (about 80%). RPBE has no dispersion term, so can put a state that dispersion binds, as it does a large adsorbed molecule, far too high. The methods' agreement is therefore also counted without it. A value “on a cluster” is a hybrid's on the slab, corrected to the named method on a cluster that is cut from it, and so isn't independent of that hybrid's."], "members": [{"member": "to *Si (a back bond)", "note": "Its own record lists a doubt.", "r²SCAN+rVV10": -0.39, "CCSD(T) on a cluster": -0.34, "HSE06-D3(BJ)": -0.33, "rev-vdW-DF2": -0.34, "RPBE": -0.07, "ωB97M-V": -0.38}, {"member": "to *SiH (a dimer bond)", "note": "Its own record lists a doubt.", "r²SCAN+rVV10": -0.39, "CCSD(T) on a cluster": -0.35, "HSE06-D3(BJ)": -0.33, "rev-vdW-DF2": -0.34, "RPBE": -0.07, "ωB97M-V": -0.38}], "agreement": {"margin": 0.03, "all methods but CCSD(T) on a cluster and RPBE": {"on_each_member's_sign": {"agree": 2, "disagree": 0}, "on_each_pair's_order": {"agree": 0, "disagree": 0, "too_close_to_tell": 1}}, "all methods": {"on_each_member's_sign": {"agree": 2, "disagree": 0}, "on_each_pair's_order": {"agree": 0, "disagree": 0, "too_close_to_tell": 1}}, "HSE06-D3(BJ) against r²SCAN+rVV10": {"on_each_member's_sign": {"agree": 2, "disagree": 0}, "on_each_pair's_order": {"agree": 0, "disagree": 0, "too_close_to_tell": 1}, "mean_difference": 0.06, "mean_absolute_difference_as_percent_of_the_mean_size": 15.4, "mean_absolute_difference_in_changes_between_members_as_percent_of_their_mean_size": null}, "rev-vdW-DF2 against r²SCAN+rVV10": {"on_each_member's_sign": {"agree": 2, "disagree": 0}, "on_each_pair's_order": {"agree": 0, "disagree": 0, "too_close_to_tell": 1}, "mean_difference": 0.05, "mean_absolute_difference_as_percent_of_the_mean_size": 12.8, "mean_absolute_difference_in_changes_between_members_as_percent_of_their_mean_size": null}, "ωB97M-V against r²SCAN+rVV10": {"on_each_member's_sign": {"agree": 2, "disagree": 0}, "on_each_pair's_order": {"agree": 0, "disagree": 0, "too_close_to_tell": 1}, "mean_difference": 0.01, "mean_absolute_difference_as_percent_of_the_mean_size": 2.6, "mean_absolute_difference_in_changes_between_members_as_percent_of_their_mean_size": null}, "CCSD(T) on a cluster against r²SCAN+rVV10": {"on_each_member's_sign": {"agree": 2, "disagree": 0}, "on_each_pair's_order": {"agree": 0, "disagree": 0, "too_close_to_tell": 1}, "mean_difference": 0.045, "mean_absolute_difference_as_percent_of_the_mean_size": 11.5, "mean_absolute_difference_in_changes_between_members_as_percent_of_their_mean_size": null}, "RPBE against r²SCAN+rVV10": {"on_each_member's_sign": {"agree": 2, "disagree": 0}, "on_each_pair's_order": {"agree": 0, "disagree": 0, "too_close_to_tell": 1}, "mean_difference": 0.32, "mean_absolute_difference_as_percent_of_the_mean_size": 82.1, "mean_absolute_difference_in_changes_between_members_as_percent_of_their_mean_size": null}}}, {"quantity": "the reaction energy, in eV", "methods_and_checks": ["Plane-wave PAW DFT on slabs in the DFT code, with no zero-point terms. A learned potential proposed the structures, r²SCAN+rVV10 converged them, and any other method is a single point on those. Where 17 saddles from the same search were set against experiments, mostly for small molecules on silicon and metals, r²SCAN+rVV10's energy from the gas was off by 0.38 eV on average (70% of their mean size), and too low in 16. Against seven measured activation energies of eliminations from silanes, halodisilanes and germanes in the gas, r²SCAN+rVV10 with zero-point terms was off by 0.18 eV on average (8%), and missed our mark on the changes between like reactions (0.28 eV off, or about 100% of their mean size). On those molecules ωB97M-V (7%) and CCSD(T) (5%) met our marks. The highest step of one atom's removal didn't predict the measured activation energies of eight whole etches of Si and SiO₂, and missed our mark. Three of those, all by halogens or their atoms, had a stage for which no path to a stable product was found, and the other five were off by 0.8 eV on average (about 80%). RPBE has no dispersion term, so can put a state that dispersion binds, as it does a large adsorbed molecule, far too high. The methods' agreement is therefore also counted without it. A value “on a cluster” is a hybrid's on the slab, corrected to the named method on a cluster that is cut from it, and so isn't independent of that hybrid's."], "members": [{"member": "to *Si (a back bond)", "note": "Its own record lists a doubt.", "r²SCAN+rVV10": -0.87, "CCSD(T) on a cluster": -0.79, "HSE06-D3(BJ)": -0.64, "rev-vdW-DF2": -0.74, "RPBE": -0.33, "ωB97M-V": -0.89}, {"member": "to *SiH (a dimer bond)", "note": "Its own record lists a doubt.", "r²SCAN+rVV10": -1.59, "CCSD(T) on a cluster": -1.57, "HSE06-D3(BJ)": -1.38, "rev-vdW-DF2": -1.43, "RPBE": -0.97, "ωB97M-V": -1.64}], "agreement": {"margin": 0.03, "all methods but CCSD(T) on a cluster and RPBE": {"on_each_member's_sign": {"agree": 2, "disagree": 0}, "on_each_pair's_order": {"agree": 1, "disagree": 0}}, "all methods": {"on_each_member's_sign": {"agree": 2, "disagree": 0}, "on_each_pair's_order": {"agree": 1, "disagree": 0}}, "HSE06-D3(BJ) against r²SCAN+rVV10": {"on_each_member's_sign": {"agree": 2, "disagree": 0}, "on_each_pair's_order": {"agree": 1, "disagree": 0}, "mean_difference": 0.22, "mean_absolute_difference_as_percent_of_the_mean_size": 17.9, "mean_absolute_difference_in_changes_between_members_as_percent_of_their_mean_size": 2.8}, "rev-vdW-DF2 against r²SCAN+rVV10": {"on_each_member's_sign": {"agree": 2, "disagree": 0}, "on_each_pair's_order": {"agree": 1, "disagree": 0}, "mean_difference": 0.145, "mean_absolute_difference_as_percent_of_the_mean_size": 11.8, "mean_absolute_difference_in_changes_between_members_as_percent_of_their_mean_size": 4.2}, "ωB97M-V against r²SCAN+rVV10": {"on_each_member's_sign": {"agree": 2, "disagree": 0}, "on_each_pair's_order": {"agree": 1, "disagree": 0}, "mean_difference": -0.035, "mean_absolute_difference_as_percent_of_the_mean_size": 2.8, "mean_absolute_difference_in_changes_between_members_as_percent_of_their_mean_size": 4.2}, "CCSD(T) on a cluster against r²SCAN+rVV10": {"on_each_member's_sign": {"agree": 2, "disagree": 0}, "on_each_pair's_order": {"agree": 1, "disagree": 0}, "mean_difference": 0.05, "mean_absolute_difference_as_percent_of_the_mean_size": 4.1, "mean_absolute_difference_in_changes_between_members_as_percent_of_their_mean_size": 8.3}, "RPBE against r²SCAN+rVV10": {"on_each_member's_sign": {"agree": 2, "disagree": 0}, "on_each_pair's_order": {"agree": 1, "disagree": 0}, "mean_difference": 0.58, "mean_absolute_difference_as_percent_of_the_mean_size": 47.2, "mean_absolute_difference_in_changes_between_members_as_percent_of_their_mean_size": 11.1}}}]}